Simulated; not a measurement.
{"formula": "Ba5PtAu2O", "space_group": "Cmc2_1", "property": "band gap", "method": {"name": "HSE06, without phonons or spin–orbit coupling, but for the values that name the coupling", "program": "dft", "known_error": "In our tests HSE06 closed several narrow gaps, of up to 0.3 eV, and an optical one of 0.75 eV. A zero can also be false where the real crystal has a lower symmetry."}, "notes": ["The calculation keeps the crystal's symmetry, so it could miss a gap that needs orbitals or charges to order, or atoms to pair."], "values": {"band_gap_eV": 0.0, "band_gap_with_spin_orbit_eV": 0.0}, "structure": {"cell": {"a": 4.551, "b": 19.596, "c": 14.023}, "sites": [["Ba", "4a", 0, 0.0066, 0], ["Ba", "4a", 0, 0.1543, 0.2502], ["Ba", "4a", 0, 0.1748, 0.6173], ["Ba", "4a", 0, 0.2084, 0.9192], ["Ba", "4a", 0, 0.469, 0.2332], ["Pt", "4a", 0, 0.3091, 0.2716], ["Au", "4a", 0, 0.37, 0.5714], ["Au", "4a", 0, 0.3873, 0.9182], ["O", "4a", 0, 0.0462, 0.6537]], "relaxed_in": "r²SCAN", "starting_structure": "a calculated one from the Alexandria database"}, "ground_state": {"method": "r²SCAN", "program": "dft", "energy_above_hull_meV_per_atom": 42, "band_gap_eV": 0.0, "band_gap_with_spin_orbit_eV": 0.0, "magnetic_order": "none"}, "notes_on_the_results": {"notes": ["When HSE06 is made self-consistent with spin–orbit coupling, there is still no gap."]}, "run_times": {"this_property": ["HSE06 single point with band energies (18 atoms, 24 k-points, bands at 6 k-points): 61 s on 32 vCPUs (AMD EPYC).", "HSE06 single point (18 atoms, 24 k-points): 37 s on 32 vCPUs (AMD EPYC).", "r²SCAN+SOC single point with band energies (18 atoms, 81 k-points, with a search for the band edges over many further k-points): 2.8 min on 16 vCPUs (AMD EPYC).", "HSE06+SOC single point with band energies (18 atoms, 24 k-points, bands at 2 k-points): 19 min on 8 vCPUs (AMD EPYC).", "Together these used 4.2 vCPU-hours."]}}